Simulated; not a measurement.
{"formula": "Sr2Cu(BO3)2", "space_group": "P2_1/c", "property": "electric field gradients and quadrupole couplings", "method": {"name": "r²SCAN", "program": "dft", "known_error": "In our tests on 74 crystals, none a known magnet or with a U, 83 quadrupole couplings lay typically 10% from the measured ones, but small ones can be far off, and in four salts with nearly degenerate d orbitals Fe's Mössbauer splittings were mostly 1.6 to 3 times too large."}, "notes": ["The gradients are for atoms at rest. Vzz is the tensor's principal value of largest size. A coupling is the size of eQVzz/h, for the isotope's tabulated quadrupole moment Q (Stone, IAEA, INDC(NDS)-0833, 2021). A site's number counts its element's sites in the structure's order.", "The gradients are those of the magnetic state, whose order, uneven filling of the orbitals or slight distortion can give a site a gradient or an asymmetry that the structure's symmetry forbids. Where it makes a site's atoms differ, the largest is given. An NQR line leaves out the hyperfine field of that order, which would split it.", "The remaining notes are on the crystal's structure and ground state.", "r²SCAN can choose the wrong magnetic order, or give one to a crystal that really has none."], "caution": "Some of these results are doubtful; see the notes after them.", "structure": {"cell": {"a": 5.729, "b": 8.821, "c": 6.011, "beta": 116.66}, "sites": [["Sr", "4e", 0.3287, 0.1048, 0.6614], ["Cu", "2a", 0, 0, 0], ["B", "4e", 0.1971, 0.7481, 0.3395], ["O", "4e", 0.0353, 0.1865, 0.1853], ["O", "4e", 0.2059, 0.5941, 0.8186], ["O", "4e", 0.4114, 0.6631, 0.3844]], "relaxed_in": "r²SCAN", "starting_structure": "a measured one from the Crystallography Open Database"}, "values": {"sites": {"Sr": {"Vzz_1e21_V_per_m2": 6.71, "asymmetry": 0.4, "isotope": "87Sr", "quadrupole_coupling_size_MHz": 49.5, "highest_NQR_line_MHz": 8.14}, "Cu": {"Vzz_1e21_V_per_m2": -3.15, "asymmetry": 0.43, "Vzz_axis": "at 85° to its shortest bond (to O)", "isotope": "63Cu", "quadrupole_coupling_size_MHz": 16.8, "highest_NQR_line_MHz": 8.64}, "B": {"Vzz_1e21_V_per_m2": 2.73, "asymmetry": 0.21, "isotope": "11B", "quadrupole_coupling_size_MHz": 2.68, "highest_NQR_line_MHz": 1.35}, "O1": {"Vzz_1e21_V_per_m2": 5.38, "asymmetry": 0.86, "isotope": "17O", "quadrupole_coupling_size_MHz": 3.33, "highest_NQR_line_MHz": 0.901}, "O2": {"Vzz_1e21_V_per_m2": -5.84, "asymmetry": 0.99, "isotope": "17O", "quadrupole_coupling_size_MHz": 3.62, "highest_NQR_line_MHz": 0.958}, "O3": {"Vzz_1e21_V_per_m2": -5.46, "asymmetry": 0.65, "isotope": "17O", "quadrupole_coupling_size_MHz": 3.38, "highest_NQR_line_MHz": 0.947}}}, "ground_state": {"method": "r²SCAN", "program": "dft", "energy_above_hull_meV_per_atom": 0, "magnetic_order": "ferromagnetic", "kind_of_order_is_decided_in_this_method": false}, "notes_on_the_results": {"notes": ["By Löwdin's projections, Cu's d orbitals hold 9.30 electrons, and dxy + dx²−y² − (dxz + dyz)/2 − dz² is −0.54, with z along the axis of Vzz. These counts move charge from anions to cations, so they compare only between sites with like neighbours, and to about 0.03 electron. A positive imbalance makes Vzz more positive, but uneven p orbitals, which aren't counted, often outweigh it.", "Where the asymmetry is near 1, Vzz's sign and axis say little.", "The remaining notes are on the crystal's structure and ground state.", "The magnetic order is undecided, since the lowest states are too close to rank with confidence.", "The gap depends on the order: in r²SCAN and on the same k-points, another state, with opposed spins and no net moment, has a gap that is 0.13 eV wider.", "Without a U, the gap in r²SCAN of a compound with moments on an open d shell can be several times too narrow."]}, "run_times": {"this_property": ["r²SCAN single point with electric field gradients (22 atoms, 144 k-points, spin-polarised): 37 s on 16 vCPUs (AMD EPYC).", "r²SCAN single point (22 atoms, 144 k-points, spin-polarised): 55 s on 16 vCPUs (AMD EPYC).", "Together these used 25 vCPU-minutes."]}}